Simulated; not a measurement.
{"material": "amorphous SiO₂/largely crystalline HfO₂ with an oxide layer of 75% Sm and 25% P", "family": "dipole layers between amorphous silica and largely crystalline hafnia", "design": {"dopant": "Sm", "codopant": "P", "share": 25}, "added_cations_1e14_per_cm2": {"P": 1.81, "Sm": 5.44}, "method": "Learned potentials made this structure. NEP89 quenched the two films, and PET-MAD relaxed them, and then, with every mass set to 25 u, melted the middle of the stack at 5000 K, held it at 3200 K for 4.5 ps, cooled it to 1400 K in 9 ps and then to 100 K, and relaxed it. r²SCAN in our DFT code at 500 eV (PAW, Γ point, dipole correction) then relaxed it for up to 12 steps, towards 0.12 eV/Å. Atoms tagged 0 stayed where the potentials put them, and those tagged 2 moved as one body. The undoped stacks' and crystalline oxides' values were calculated beforehand in our DFT code, with the same PAW files. A threshold shift is the vacuum step of a blank, which is the same stack with a layer of HfO₂, less this stack's. The learned potential is poor for open 4f shells, so it melted Y in place of Sm, and only the DFT relaxation tells the two apart. There Sm is trivalent, with its 4f electrons held in the core, so their levels are left out of the gap. In trials with P alone, no chain of bonds joined the silica to the hafnia in 3 of 16 cells. The shift of such a cell is that of two separate faces with the oxide between them, and not of a bonded gate stack.", "check_against_measurements": "This method missed its check: for six elements, differences between mean shifts were 0.32 V off, where 0.25 was allowed and predicting no change gives 0.44. That supports a large change's direction, and not its size. The other quantities are unchecked. No measured shift was compared for P. No measured shift was compared for Sm.", "limits": "There is no silicon channel, gate metal or fixed charge, and the layer was put at the interface by hand. The potentials have no explicit long-range electrostatics. PET-MAD's energies favour large dipoles more than r²SCAN's do, so it probably exaggerates differences between layers. The slab's free faces can set its gap. The melt's height is fixed by an assumed volume for each oxide, which the added thickness mostly repeats.", "note": "This is one small glass. Its step scatters from glass to glass by 0.6 to 1.2 V, depending on the layer, so only the mean of many is a prediction. A state's shares are as our DFT code divides it among the atoms, and another division would give other shares.", "caution": "Some of these results are doubtful; see the notes after them.", "zero_of_the_shifts": "The blank only adds HfO₂ to HfO₂, which should shift nothing, yet its vacuum step lies 0.26 ± 0.05 V from that of the stack with no layer, for an unknown cause. So the zero of these shifts is unsure by about that much, and those from the blank were mostly more negative than the measured ones.", "threshold_shift_of_all_cells_V": {"mean": -0.531, "standard_error": 0.08, "cells": 126, "mean_from_the_stack_with_no_layer": -0.278}, "r2SCAN": {"vacuum_step_hafnia_less_silica_eV": -1.686, "slab_gap_eV": 4.09, "highest_filled_state_shares": {"Si": 0.04, "O": 0.95, "Hf": 0.0, "Sm": 0.01, "P": 0.0}, "lowest_empty_state_shares": {"Si": 0.0, "O": 0.39, "Hf": 0.61, "Sm": 0.0, "P": 0.0}, "threshold_shift_V": -0.336, "largest_force_left_eV_per_angstrom": 0.085, "dopants": {"P": {"effective_coordination_number": 3.93, "oxygen_bond_angstrom": 1.536, "share_of_its_oxygens_on_Si": 0.5, "share_of_its_oxygens_on_Hf": 0.25}, "Sm": {"effective_coordination_number": 4.89, "oxygen_bond_angstrom": 2.298, "share_of_its_oxygens_on_Si": 0.55, "share_of_its_oxygens_on_Hf": 0.45}}, "Si_O_Si_bridges": 36, "oxygens_on_one_Si": 24, "O_O_bonds": 0}, "structure_from_the_learned_potentials": {"cell_angstrom": [10.5, 10.5, 30.0], "elements": "Si O Si O Si O Si Si O O O Si O Si O O O Si O O O O Si O Si O O O O Si O O O O O O Si Si Si Si Si O O O O O Si O O O O O O O O O Si O O O Si Si O O O Si O Si O O Si Si O O Hf Hf O O Hf O Hf O O O O Hf Hf O Hf O Hf O O Hf O O O O O Hf O Hf O O O O Hf O O O O Hf O O Hf O O Hf Hf O O Hf O Hf Hf O Hf O O O Hf O O O Hf O O O O O O Hf Hf O Sm O O Sm O Sm Sm O Sm O O O P O O Sm P O O O O O", "tags": "0101000011111101111111011001100100101110100001111000001000010100110100101212211221211221122211122111212111112212111122111222121212212212221212221111111111111111111111", "positions_angstrom": [[3.743, 9.258, 7.441], [4.962, 4.395, 10.58], [0.996, 9.025, 6.6], [5.661, 1.991, 11.244], [5.669, 6.847, 7.607], [3.729, 0.395, 7.654], [1.188, 6.043, 6.28], [9.689, 3.949, 6.049], [7.891, 9.58, 16.42], [4.246, 0.16, 12.297], [10.477, 1.448, 14.768], [8.713, 1.525, 9.464], [1.433, 9.852, 10.615], [1.007, 5.942, 11.149], [6.398, 7.084, 9.032], [6.675, 10.035, 11.57], [3.062, 2.623, 10.831], [0.482, 8.389, 19.645], [0.322, 4.784, 10.114], [8.996, 0.332, 10.535], [1.242, 5.031, 17.516], [0.504, 1.51, 17.363], [3.985, 4.706, 6.402], [8.345, 2.104, 16.199], [5.763, 0.708, 12.24], [5.349, 4.508, 5.476], [6.988, 3.467, 7.309], [8.736, 2.896, 10.264], [6.279, 0.962, 13.768], [10.188, 5.199, 8.714], [9.614, 4.097, 7.676], [1.495, 7.243, 10.311], [8.946, 6.193, 8.999], [3.477, 3.138, 6.64], [1.88, 10.367, 13.438], [4.702, 2.614, 8.722], [9.388, 2.657, 15.102], [8.244, 9.636, 11.389], [4.612, 2.861, 10.328], [4.295, 1.884, 7.337], [1.128, 1.151, 15.93], [2.595, 9.152, 6.292], [4.532, 5.652, 7.652], [8.241, 4.316, 5.343], [0.747, 9.041, 8.21], [10.352, 5.996, 12.231], [3.371, 9.912, 13.411], [8.258, 8.317, 10.436], [10.201, 3.878, 15.731], [8.18, 1.117, 6.305], [0.695, 7.567, 5.933], [9.844, 1.242, 8.314], [0.072, 10.287, 6.111], [0.232, 5.026, 5.462], [4.696, 6.083, 13.406], [2.716, 5.594, 5.876], [6.854, 4.629, 6.158], [5.634, 1.477, 6.525], [7.288, 1.22, 8.716], [8.483, 3.186, 13.853], [9.772, 1.103, 6.663], [0.66, 5.141, 16.016], [5.046, 8.304, 7.104], [3.22, 8.6, 8.834], [7.348, 5.924, 11.164], [7.814, 6.863, 9.928], [6.85, 6.189, 6.668], [1.687, 8.726, 9.54], [0.929, 5.877, 7.891], [10.278, 2.436, 5.865], [2.149, 3.418, 11.914], [7.044, 1.832, 7.22], [9.172, 10.453, 18.856], [3.137, 3.089, 22.644], [7.62, 0.862, 17.71], [1.888, 6.58, 24.23], [5.992, 4.835, 24.654], [7.159, 4.78, 20.144], [3.149, 10.266, 20.431], [0.742, 4.831, 24.657], [1.889, 3.083, 24.23], [4.422, 1.266, 21.012], [8.387, 3.082, 22.644], [3.622, 8.268, 13.058], [10.212, 3.168, 19.356], [9.8, 8.331, 23.126], [7.139, 3.083, 24.231], [3.466, 9.542, 18.586], [3.587, 3.088, 20.392], [0.744, 8.331, 24.651], [4.551, 8.335, 23.126], [5.666, 10.084, 22.841], [4.515, 4.862, 21.09], [5.886, 4.952, 18.494], [9.513, 6.328, 18.848], [0.744, 1.333, 24.653], [8.386, 6.586, 22.644], [9.394, 1.296, 21.004], [1.414, 7.082, 20.003], [6.221, 9.914, 15.338], [3.185, 4.836, 24.602], [8.163, 6.551, 20.335], [0.414, 6.579, 22.841], [5.277, 8.968, 16.857], [6.001, 1.093, 16.5], [4.103, 8.369, 20.914], [8.133, 9.961, 20.532], [7.098, 8.245, 20.75], [0.417, 3.083, 22.84], [3.135, 10.082, 22.643], [6.639, 10.353, 19.272], [9.801, 4.831, 23.127], [2.177, 4.629, 20.287], [7.567, 2.366, 19.021], [0.292, 1.202, 19.271], [9.659, 8.34, 20.717], [8.436, 1.336, 24.602], [1.888, 10.081, 24.228], [3.3, 9.081, 16.583], [4.608, 3.447, 18.806], [2.909, 3.14, 13.355], [9.802, 1.334, 23.126], [5.993, 1.333, 24.656], [7.137, 6.584, 24.229], [8.505, 3.215, 20.49], [3.186, 8.333, 24.601], [3.314, 6.403, 20.504], [3.185, 1.335, 24.596], [4.425, 6.434, 18.845], [8.433, 4.834, 24.599], [4.551, 4.834, 23.127], [9.596, 4.972, 21.026], [8.436, 8.334, 24.602], [8.385, 10.085, 22.645], [0.496, 5.054, 19.317], [5.665, 3.084, 22.842], [3.136, 6.584, 22.644], [5.994, 8.336, 24.653], [3.611, 7.372, 15.4], [0.412, 10.082, 22.84], [4.059, 10.077, 14.901], [4.553, 1.333, 23.125], [7.139, 10.084, 24.231], [5.665, 6.585, 22.839], [9.072, 7.636, 17.074], [0.651, 2.831, 12.042], [4.296, 3.706, 15.293], [0.348, 0.428, 12.133], [1.991, 4.756, 15.033], [5.579, 8.416, 18.996], [5.132, 6.236, 11.264], [10.359, 6.494, 15.783], [9.154, 4.178, 11.914], [2.303, 5.054, 11.655], [2.308, 2.282, 15.622], [1.157, 9.816, 20.139], [4.461, 7.405, 14.116], [2.169, 1.617, 19.915], [1.735, 10.188, 16.115], [6.377, 2.944, 15.332], [2.889, 3.502, 14.863], [6.568, 4.499, 16.777], [7.107, 6.886, 18.498], [9.143, 9.638, 12.691], [0.254, 8.488, 18.078], [5.819, 8.122, 14.283]]}, "structure_after_r2SCAN": {"cell_angstrom": [10.5, 10.5, 30.0], "elements": "Si O Si O Si O Si Si O O O Si O Si O O O Si O O O O Si O Si O O O O Si O O O O O O Si Si Si Si Si O O O O O Si O O O O O O O O O Si O O O Si Si O O O Si O Si O O Si Si O O Hf Hf O O Hf O Hf O O O O Hf Hf O Hf O Hf O O Hf O O O O O Hf O Hf O O O O Hf O O O O Hf O O Hf O O Hf Hf O O Hf O Hf Hf O Hf O O O Hf O O O Hf O O O O O O Hf Hf O Sm O O Sm O Sm Sm O Sm O O O P O O Sm P O O O O O", "tags": "0101000011111101111111011001100100101110100001111000001000010100110100101212211221211221122211122111212111112212111122111222121212212212221212221111111111111111111111", "positions_angstrom": [[3.743, 9.258, 7.441], [5.096, 4.31, 10.649], [0.996, 9.025, 6.6], [5.66, 1.858, 11.189], [5.669, 6.847, 7.607], [3.729, 0.395, 7.654], [1.188, 6.043, 6.28], [9.689, 3.949, 6.049], [8.039, 9.604, 16.362], [4.241, 0.008, 12.227], [10.677, 1.4, 14.69], [8.717, 1.538, 9.46], [1.471, 9.908, 10.565], [1.083, 5.98, 11.131], [6.398, 7.084, 9.032], [6.669, 9.904, 11.51], [3.093, 2.628, 10.781], [0.857, 8.396, 19.536], [0.362, 4.827, 10.117], [8.972, 0.384, 10.581], [1.441, 4.972, 17.352], [0.734, 1.621, 17.268], [3.985, 4.706, 6.402], [8.601, 2.1, 16.147], [5.755, 0.577, 12.17], [5.349, 4.508, 5.476], [6.988, 3.467, 7.309], [8.783, 2.94, 10.198], [6.314, 0.862, 13.676], [10.188, 5.199, 8.714], [9.614, 4.097, 7.676], [1.551, 7.279, 10.295], [8.946, 6.193, 8.999], [3.477, 3.138, 6.64], [1.931, 9.867, 13.393], [4.702, 2.614, 8.722], [9.587, 2.626, 15.0], [8.265, 9.612, 11.354], [4.658, 2.816, 10.323], [4.295, 1.884, 7.337], [1.348, 1.195, 15.859], [2.595, 9.152, 6.292], [4.532, 5.652, 7.652], [8.241, 4.316, 5.343], [0.747, 9.041, 8.21], [10.482, 6.056, 12.255], [3.472, 9.649, 13.346], [8.348, 8.349, 10.332], [10.385, 3.912, 15.499], [8.18, 1.117, 6.305], [0.695, 7.567, 5.933], [9.844, 1.242, 8.314], [0.072, 10.287, 6.111], [0.232, 5.026, 5.462], [5.018, 5.917, 13.507], [2.716, 5.594, 5.876], [6.854, 4.629, 6.158], [5.634, 1.477, 6.525], [7.288, 1.22, 8.716], [8.613, 3.057, 13.772], [9.772, 1.103, 6.663], [0.868, 5.139, 15.852], [5.046, 8.304, 7.104], [3.22, 8.6, 8.834], [7.366, 6.011, 11.183], [7.821, 6.896, 9.914], [6.85, 6.189, 6.668], [1.702, 8.753, 9.525], [0.929, 5.877, 7.891], [10.278, 2.436, 5.865], [2.266, 3.465, 11.888], [7.044, 1.832, 7.22], [9.493, 10.433, 18.708], [3.496, 3.106, 22.544], [7.86, 0.883, 17.63], [2.247, 6.598, 24.13], [6.35, 4.852, 24.554], [7.516, 4.8, 20.086], [3.451, 10.288, 20.352], [1.101, 4.848, 24.557], [2.248, 3.1, 24.13], [4.747, 1.281, 20.915], [8.745, 3.099, 22.544], [3.953, 8.041, 13.008], [10.564, 3.184, 19.294], [10.159, 8.348, 23.026], [7.497, 3.1, 24.131], [3.681, 9.523, 18.529], [3.926, 3.09, 20.274], [1.103, 8.348, 24.55], [4.91, 8.352, 23.026], [6.024, 10.102, 22.741], [4.859, 4.865, 20.987], [6.228, 4.957, 18.432], [9.885, 6.4, 18.766], [1.103, 1.35, 24.553], [8.744, 6.603, 22.544], [9.744, 1.3, 20.892], [1.767, 7.086, 19.916], [6.358, 9.912, 15.28], [3.544, 4.854, 24.502], [8.526, 6.569, 20.244], [0.773, 6.596, 22.741], [5.393, 9.002, 16.776], [6.219, 1.096, 16.444], [4.438, 8.38, 20.83], [8.504, 9.979, 20.435], [7.485, 8.265, 20.668], [0.775, 3.1, 22.74], [3.494, 10.099, 22.542], [6.971, 10.436, 19.263], [10.16, 4.848, 23.027], [2.53, 4.638, 20.137], [7.913, 2.419, 18.918], [0.61, 1.218, 19.169], [10.027, 8.349, 20.592], [8.794, 1.354, 24.502], [2.246, 10.098, 24.127], [3.419, 9.002, 16.556], [4.964, 3.427, 18.708], [3.198, 3.219, 13.245], [10.16, 1.351, 23.026], [6.352, 1.35, 24.556], [7.496, 6.601, 24.129], [8.85, 3.238, 20.392], [3.545, 8.35, 24.501], [3.652, 6.403, 20.414], [3.544, 1.352, 24.495], [4.732, 6.407, 18.745], [8.791, 4.851, 24.499], [4.91, 4.852, 23.027], [9.96, 4.999, 20.922], [8.795, 8.351, 24.502], [8.744, 10.102, 22.545], [0.833, 5.069, 19.204], [6.024, 3.101, 22.742], [3.495, 6.601, 22.544], [6.353, 8.353, 24.553], [3.828, 7.266, 15.402], [0.771, 10.099, 22.74], [4.189, 9.914, 14.801], [4.912, 1.35, 23.025], [7.498, 10.101, 24.131], [6.024, 6.602, 22.739], [9.393, 7.733, 16.939], [0.784, 2.911, 12.126], [4.446, 3.767, 15.317], [0.42, 0.404, 12.218], [2.176, 4.786, 14.858], [5.895, 8.447, 18.903], [5.022, 6.265, 11.26], [10.65, 6.529, 15.612], [9.136, 4.288, 11.891], [2.425, 5.107, 11.584], [2.486, 2.307, 15.438], [1.466, 9.837, 20.076], [4.757, 7.255, 14.176], [2.497, 1.624, 19.779], [1.975, 10.257, 16.073], [6.558, 2.973, 15.206], [3.096, 3.551, 14.755], [6.866, 4.539, 16.697], [7.445, 6.856, 18.43], [9.128, 9.574, 12.682], [0.755, 8.493, 17.944], [6.081, 8.005, 14.364]]}, "notes_on_the_results": {"known_limit": "Where our DFT code holds a lanthanide's 4f shell in the core, it uses pslibrary's PAW files with an added f projector. That projector was set by agreement with VASP, so a repeat in VASP isn't wholly independent. "}, "run_times": ["melt and quench of 2 cells with the learned potential PET-MAD, 64 runs (166 atoms): 2,978 to 6,451 s each on 4 vCPUs (AMD EPYC, Intel Xeon).", "r²SCAN relaxation in our DFT code, 128 runs (166 atoms): 169 to 1,270 s each on 16 vCPUs (AMD EPYC, Intel Xeon).", "HSE06 single point in our DFT code, 3 runs (166 atoms): 434 to 578 s each on 16 vCPUs (AMD EPYC)."]}